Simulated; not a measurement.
{"title": "A matched pair for the selective deposition of Mo: MoCl₅, with no inhibitor, on CoSi₂(111) and on SiO₂", "precursor": "MoCl₅ [molybdenum pentachloride]", "co-reactant": "H₂ [hydrogen]", "series": ["Selective deposition: MoCl₅ [molybdenum pentachloride], with no inhibitor, on two surfaces. The first is each member in turn, and the second is amorphous SiO₂ with 4.1 OH per nm²", "Selective deposition: each precursor, with no inhibitor, on two surfaces. The first is bare CoSi₂(111), ending in a Si–Co–Si trilayer, and the second is amorphous SiO₂ with 4.1 OH per nm²"], "method": "Plane-wave PAW DFT, on periodic slabs. Learned potentials quenched any glass and proposed the poses and paths, and r²SCAN+rVV10 refined the lowest, so it gives the structures, bond lengths and charges. The other functionals' energies are single points on those structures, with hybrids only where the slab has a gap. A lower pose or path may exist, and only a few sorts of first reaction were searched.", "known_errors": "Such calculations failed our test of whether they predict a measured selectivity. A kinetic rule, which we fixed beforehand, turned their energies into a call of growth on one surface, on the other, or with no selectivity. It was right for 22 of 50 published cases (44%), where always saying “no selectivity” is right for 25. Of the 25 selective cases it got 6 and had 3 backwards, and it called 9 of the other 25 selective. Where all the functionals agreed it was right for 19 of 38. On 24 further cases it got 11, as does that same guess. This tests the slabs, the energies and that rule together, and says nothing of any one energy's accuracy. The simpler comparisons of rates that are given here weren't tested themselves, and neither they nor the methods' agreement should be read as a forecast of whether or where a film grows. Each surface is one small, ideal patch, which is taken to stay as it is. A rate is that of the most reactive site that was found, however scarce, so a face with few such sites can seem as reactive as one with many. Steps, grain boundaries, dirt, later reactions, the precursor's decomposition in the gas and the growth of nuclei are left out, so a ratio of first steps' rates isn't a film's selectivity. This method's transition states missed our check against measurements: r²SCAN+rVV10 put 18 of 19, mostly of small molecules on silicon and metals, lower against the gas than experiments do, and was off by 0.38 eV on average (76% of their mean size, or 3.7 decades in a rate at 250 °C), and rev-vdW-DF2 by 0.30 eV (59%). A second check judged r²SCAN+rVV10's mean errors by pass marks that we fixed beforehand. Its measurements are mostly of small molecules, and its desorptions mostly of weakly bound ones, near 200 K. The 55 free-energy barriers to desorption from metals were 22% off, mostly too high, which passes, but is no better than guessing one value for all (rev-vdW-DF2 was 30% off, mostly too low, and misses). Without Au and Ag r²SCAN+rVV10's error is 32%, which would miss. The 31 on bare oxides and graphite were 18% off, which passes (rev-vdW-DF2 was 29% off, and misses). The 20 prefactors of desorption were 1.5 decades off, mostly too high, which only just passes, but is no better than guessing one value for all. The 16 free-energy barriers to a first reaction on metals were 26% off, mostly too low, which misses (rev-vdW-DF2 was 26% off, mostly too low, and misses). The 14 free-energy barriers to a layer's decomposition on metals were 51% off, mostly too high, which misses, and is no better than guessing one value for all (rev-vdW-DF2 was 50% off, and misses). The worst was four times too high, in a perfect layer that left its fragments no free site, and 3 more layers gave no value. The 10 chances that a precursor reacts at a collision were 4.2 decades off, too high in 8, which misses, and is no better than guessing one value for all (rev-vdW-DF2 was 4.0 decades off, too high in 8, and misses). About half of those references are our estimates from the dose that saturates a face, whereas the calculation is for its best site. The 12 chances that H₂ or CH₄ reacts at a collision with a metal were 1.6 decades off, too high in 12, which passes (rev-vdW-DF2 was 1.0 decades off, too high in 10, and passes). The 43 full layers' densities were 27% off, which misses. On metals the outcome was right for 42 of 43 molecules that react on heating, and 18 of 27 that leave whole, which misses. Another 5 of its slowest cases hadn't ended. No rate was checked for a precursor of Mo, Ru or Hf, on a native oxide, or for any precursor on a layer. The SiO₂ slab isn't in its lowest form. The values here count from the slab as it was prepared, unless they say otherwise.", "definitions": "Energies are electronic ones, in eV, with no zero-point term. A binding energy, a top and a reaction energy count from the surface and the molecule apart, and are negative where they lie lower. A reaction's top is its highest saddle, or what stands in for one, and its products may lie higher still. Its barrier is that top above the whole molecule's bound state, as it's given. No barrier was searched between that state and the gas or a path's start, so the desorption barrier is taken as the binding's size. A reaction's values are those of the site where its path was followed, and its product may lie lower at another. A table of the fastest reaction's rates takes each method's own fastest at each temperature. A star marks what is bound to the surface, and ·H a molecule or ligand that has taken up a hydrogen.", "rates": {"about": "Rates are by transition-state theory, from each named method's energies on r²SCAN+rVV10's structures, with a value for each temperature. The spread is the range of the methods' logarithms. rev-vdW-DF2 and optB88-vdW are close kin, so their agreement shows little. Gases are ideal, with their translation, rigid rotation, symmetry number and spin. Calculated vibrations are r²SCAN+rVV10's harmonic ones, of the whole molecule and of the surface's light atoms that it engages. A small imaginary one counts as real, and any under 50 cm⁻¹ is raised to that. Estimated vibrations come from a rule of ours, which turns a gas's rigid motions into soft vibrations and is fitted to calculated ones, so their prefactors are only typical ones. On 919 calculated states, most of them outside that fit, it misses the free energy's thermal part by 12% on average (about 13-fold in a rate at 280 °C), and by far more with bulky ligands, so it's shifted to match a like calculated state where there is one. Where H₂ meets a precursor's fragment, the estimate for a top or an added product is instead the median of the like calculated ones, which misses those by 7% on average. Every site is taken to cover 0.2 nm², to match the calculated one, to ignore its neighbours and to trap each molecule that strikes it while it's empty. Desorption follows from that by detailed balance. “At once” marks a constant over kT/h, about 10¹³ s⁻¹, where this theory fails and no spread is given. A reaction's rate is how fast an unreacted site is converted for good, if that were its only reaction. A product can fall back until its by-product leaves, or until a further step uses it up, which is assumed to take a second. Only the time that a site spends unreacted is counted, so a rate can exceed that step's. An H atom that splits off an arriving molecule on a metal is assumed not to return. The rate includes the wait for a molecule, so it can't exceed the collisions, and methods that all reach that limit may still differ on the barrier. Tunnelling, other conformers and a weakly bound molecule's free gliding are left out, so the spread isn't the whole error. These are single steps on an ideal face, and not rates of growth.", "celsius": [250, 400, 550], "pressures_Pa": {"precursor": 10, "co-reactant": 100}}, "surfaces": {"CoSi₂(111)": {"is": "bare CoSi₂(111), ending in a Si–Co–Si trilayer", "work_function_eV": {"r²SCAN+rVV10": 5.33}}, "SiO₂": {"is": "amorphous SiO₂ with 4.1 OH per nm²", "note": "This is one patch of 1.5 nm² of one glass, whose sites differ from each other and from other patches'. It has strained small rings, and hollows about 5 Å deep.", "slab's_band_edges_from_the_vacuum_eV": {"r²SCAN+rVV10": {"highest_filled": -8.15, "lowest_empty": -1.93}, "HSE06-D3(BJ)": {"highest_filled": -9.09, "lowest_empty": -1.75}}}}, "precursor_on_the_clean_surfaces": {"CoSi₂(111)": {"cell": "1.10 nm², 81 atoms before the gas, 3×3 k-points and 510 eV", "doubts": ["Some of these results are doubtful; see the notes after them."], "whole_molecule": {"held_by": "4 bonds between its Cl and the face's Si, 1 bond between its Mo and the face's Si and 2 bonds between its Cl and the face's Co", "shortest_distances_Å": {"its Cl to the face's Si": 2.23, "its Mo to the face's Si": 2.62, "its Cl to the face's Co": 2.43}, "its_most_stretched_bond": "Mo–Cl, by 14%", "bader_charge_of_the_bound_molecule_e": -1.56, "binding_energy_eV": {"r²SCAN+rVV10": -3.38, "rev-vdW-DF2": -2.43, "optB88-vdW": -2.33, "spread": "1.05 eV (31%)"}, "vibrations": "calculated", "desorption": {"log10_prefactor_per_second_at_400_C": 18.1, "log10_rate_constant_per_second": {"r²SCAN+rVV10": [-13.0, -6.1, -1.7], "rev-vdW-DF2": [-3.9, 1.0, 4.1], "optB88-vdW": [-3.0, 1.8, 4.7], "spread": [10.0, 7.9, 6.4]}}}, "fastest_reaction_by_r²SCAN+rVV10_at_400_C": {"equation": "MoCl₅ → MoCl₄* + Cl*", "doubts": ["Some of these results are doubtful; see the notes after them."], "sort": "scission of its Mo–Cl bond", "lengths_at_its_top_Å": {"Mo–Cl, parting": 3.31}, "bader_charge_of_the_gas's_atoms_at_its_end_e": -1.99, "barrier_eV": {"r²SCAN+rVV10": 0.12, "rev-vdW-DF2": 0.06, "optB88-vdW": 0.05, "spread": "0.07 eV (58%)"}, "top_eV": {"r²SCAN+rVV10": -3.26, "rev-vdW-DF2": -2.37, "optB88-vdW": -2.28, "spread": "0.98 eV (30%)"}, "reaction_energy_eV": {"r²SCAN+rVV10": -3.56, "rev-vdW-DF2": -2.64, "optB88-vdW": -2.56, "spread": "1.00 eV (28%)"}, "vibrations": "calculated", "log10_prefactor_per_second_at_400_C": 12.5, "notes_on_the_results": {"doubts": ["By r²SCAN+rVV10 at 400 °C its product mostly falls back, so its rate rests on the assumed further step, and would be higher if that is quicker, as when its parts move apart on the metal or one of them desorbs."]}}, "log10_rate_of_the_fastest_reaction_per_site_per_second": {"r²SCAN+rVV10": [1.6, 1.3, 1.0], "rev-vdW-DF2": [1.9, 1.5, 0.8], "optB88-vdW": [2.1, 1.6, 0.6], "spread": [0.5, 0.3, 0.4]}, "notes_on_the_results": {"doubts": ["The search for poses also met a reacted state (MoCl₅ → MoCl₃* + Cl* + Cl*) at about -4.9 eV in r²SCAN+rVV10, below the bound molecule and every product on the surface that is given. No path to it is given, so the molecule may be held more firmly than these values and rates suggest."]}}, "SiO₂": {"cell": "1.45 nm², 101 atoms before the gas, 1×1 k-points and 540 eV", "whole_molecule": {"held_by": "1 bond between its Mo and the face's O and 1 hydrogen bond between its Cl and the face's H", "shortest_distances_Å": {"its Mo to the face's O": 2.28, "its Cl to the face's H": 2.11}, "bader_charge_of_the_bound_molecule_e": -0.04, "binding_energy_eV": {"r²SCAN+rVV10": -1.08, "rev-vdW-DF2": -0.9, "optB88-vdW": -1.18, "HSE06-D3(BJ)": -1.15, "spread": "0.28 eV (26%)"}, "vibrations": "calculated", "desorption": {"log10_prefactor_per_second_at_400_C": 17.6, "log10_rate_constant_per_second": {"r²SCAN+rVV10": [8.3, 10.4, 11.7], "rev-vdW-DF2": [10.0, 11.7, 12.8], "optB88-vdW": [7.4, 9.7, 11.1], "HSE06-D3(BJ)": [7.6, 9.9, 11.3], "spread": [2.6, 2.0, 1.7]}}}, "fastest_reaction_by_r²SCAN+rVV10_at_400_C": {"equation": "O–H* + MoCl₅ → O–MoCl₄* + HCl", "doubts": ["Some of these results are doubtful; see the notes after them."], "sort": "exchange of its Cl with the face's O–H", "lengths_at_its_top_Å": {"O–H, parting": 1.83, "H–Cl, forming": 1.31, "Mo–O, forming": 1.96}, "barrier_eV": {"r²SCAN+rVV10": 0.66, "rev-vdW-DF2": 0.6, "optB88-vdW": 0.56, "HSE06-D3(BJ)": 0.64, "spread": "0.10 eV (15%)"}, "reaction_energy_with_the_by_product_in_the_gas_eV": {"r²SCAN+rVV10": -0.2, "rev-vdW-DF2": -0.15, "optB88-vdW": -0.4, "HSE06-D3(BJ)": -0.35, "spread": "0.25 eV (125%)"}, "the_same_with_the_product_settled_to_a_lower_form_which_the_rates_do_not_use_eV": {"r²SCAN+rVV10": -0.67, "rev-vdW-DF2": -0.5, "optB88-vdW": -0.65, "HSE06-D3(BJ)": -0.72, "spread": "0.22 eV (33%)"}, "desorption_barrier_of_the_by_product_eV": {"r²SCAN+rVV10": 0.34, "rev-vdW-DF2": 0.31, "optB88-vdW": 0.4, "HSE06-D3(BJ)": 0.37, "spread": "0.09 eV (26%)"}, "vibrations": "calculated", "log10_prefactor_per_second_at_400_C": 13.3, "notes_on_the_results": {"doubts": ["Another proposed path, which might be lower, came to nothing in DFT."]}}, "log10_rate_of_the_fastest_reaction_per_site_per_second": {"r²SCAN+rVV10": [3.1, 2.3, 1.8], "rev-vdW-DF2": [2.2, 1.6, 1.2], "optB88-vdW": [4.1, 3.7, 3.1], "HSE06-D3(BJ)": [3.8, 3.0, 2.4], "spread": [1.9, 2.1, 1.9]}, "other_reactions": [{"equation": "MoCl₅ → MoCl₄* + Cl*", "no_result": "DFT followed it, but its top, its product or its rate was unsound, so its values are left out. As calculated it wasn't clearly faster than those that are given, though it might be."}]}}, "co_reactant_on_the_clean_surface": {"CoSi₂(111)": {"cell": "1.10 nm², 81 atoms before the gas, 3×3 k-points and 510 eV", "whole_molecule": {"held_by": "no bond or hydrogen bond, going by distances", "shortest_distances_Å": {"its H to the face's Si": 3.5}, "bader_charge_of_the_bound_molecule_e": -0.01, "binding_energy_eV": {"r²SCAN+rVV10": -0.04, "rev-vdW-DF2": -0.06, "optB88-vdW": -0.08, "spread": "0.04 eV"}, "vibrations": "calculated", "desorption": {"log10_prefactor_per_second_at_400_C": 10.7, "log10_rate_constant_per_second": {"r²SCAN+rVV10": [11.4, 11.3, 11.2], "rev-vdW-DF2": [11.2, 11.1, 11.0], "optB88-vdW": [11.0, 11.0, 10.9], "spread": [0.4, 0.3, 0.3]}}}, "fastest_reaction_by_r²SCAN+rVV10_at_400_C": {"equation": "H₂ → H* + H* (one of its paths)", "doubts": ["Some of these results are doubtful; see the notes after them."], "sort": "a reaction in which its H–H bond parts", "lengths_at_its_top_Å": {"H–H, parting": 0.76, "H–Si, forming": 2.72}, "bader_charge_of_the_gas's_atoms_at_its_end_e": -0.92, "barrier_eV": {"r²SCAN+rVV10": 0.35, "rev-vdW-DF2": 0.48, "optB88-vdW": 0.52, "spread": "0.17 eV (49%)"}, "top_eV": {"r²SCAN+rVV10": 0.3, "rev-vdW-DF2": 0.42, "optB88-vdW": 0.44, "spread": "0.14 eV (47%)"}, "reaction_energy_eV": {"r²SCAN+rVV10": -0.82, "rev-vdW-DF2": -0.55, "optB88-vdW": -0.47, "spread": "0.35 eV (43%)"}, "vibrations": "calculated", "log10_prefactor_per_second_at_400_C": 11.0, "notes_on_the_results": {"doubts": ["By r²SCAN+rVV10 at 400 °C its H could return within a second, so its rate holds only if that H is carried off."]}}, "log10_rate_of_the_fastest_reaction_per_site_per_second": {"r²SCAN+rVV10": [2.6, 3.4, 3.9], "rev-vdW-DF2": [1.6, 2.6, 3.3], "optB88-vdW": [1.3, 2.4, 3.1], "spread": [1.3, 1.0, 0.8]}, "other_reactions": [{"equation": "H₂ → H* + H* (one of its paths)", "r²SCAN+rVV10": {"top_eV": 0.31, "reaction_energy_eV": -0.82}}]}}, "comparison": {"about": "These are calculated steps on ideal slabs, and no forecast of whether or where a film grows, even where the methods agree. A rule that we built on such steps called 22 of 50 published cases of selective deposition rightly (44%), where always saying “no selectivity” gets 25. What follows comes from the same states as the rates above. The precursor's uptake is how often an empty site gains it for at least a second. Where the bound molecule stays that long, every collision is assumed to count, less any that a calculated saddle before that state turns back. Otherwise it's the collisions times the chance of its likeliest reaction that leaves its central atom there. It has a range where a product can fall back or carry that atom off, or where the whole molecule, if it ignored its neighbours, would fill most sites but leaves within a second, as the further step that uses that state up takes a second or no time. Where r²SCAN+rVV10 has a by-product leave within that second, its calculated exit is the further step, and gives no range.", "log10_of_the_precursor's_uptake_on_CoSi₂(111)_over_that_on_SiO₂": {"r²SCAN+rVV10": [1.0, 1.8, 2.2], "rev-vdW-DF2": [2.0, 2.4, "-0.1 to 2.8"], "optB88-vdW": [0.0, 0.0, "-2.4 to 1.0"], "spread": [2.0, 2.4, 4.6]}, "at_400_C": "By r²SCAN+rVV10, on CoSi₂(111) the precursor binds by 3.4 eV and stays, and is assumed to be taken up at every collision, which is an upper limit, as any barrier on its way in is left out. On SiO₂ the precursor is taken up by reacting (O–H* + MoCl₅ → O–MoCl₄* + HCl), at about 10^2 s⁻¹. On SiO₂ that reaction may have an easier way than the one that is given, so the rate may be too low. Its calculated uptake is at least tenfold faster on CoSi₂(111) by r²SCAN+rVV10 and rev-vdW-DF2, but within tenfold on the two by optB88-vdW. It's over 1 s⁻¹ on both by all 3 methods."}, "run_times": {"about": "Measured hours of all the calculations that this pair draws on, most of which other records share. A card is a GPU.", "programs": ["dft", "dft", "PET-MAD-S 1.6.0", "simple-dftd3 1.7"], "r²SCAN+rVV10": {"core_hours": 891.25}, "rev-vdW-DF2": {"core_hours": 29.48}, "optB88-vdW": {"core_hours": 24.32}, "HSE06-D3(BJ)": {"core_hours": 6.76, "card_hours": 0.06}, "ωB97M-V": {"core_hours": 2.57}, "searches, and other runs": {"core_hours": 85.04, "card_hours": 0.06}}}